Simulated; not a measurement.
{"formula": "Mg3Pt2Ag", "space_group": "P4/mmm", "property": "Bader charges", "method": {"name": "r²SCAN, with Bader's analysis of the density", "program": "our DFT code", "known_error": "In our tests on over 100 crystals, our DFT code's and VASP's mean charges of an element differed by 0.01 e in the median, and by about 0.3 e at most, in perchlorates, where our DFT code's match a calculation with all the electrons."}, "notes": ["A Bader charge is not an oxidation state: in a salt it's usually smaller, and in an alloy it also counts how the atoms share the space.", "Our own script averages the atoms' charges, and gives any maximum of the density on a bond between two like atoms of a non-metal or metalloid to those atoms.", "Electrons between the atoms, as in an electride, count as an atom's unless the density has a maximum there.", "The values leave out spin–orbit coupling."], "values": {"mean_charges_e": {"Mg": 1.6, "Pt": -1.83, "Ag": -1.16}, "mean_basin_volumes_Å3": {"Mg": 5.5, "Pt": 27.4, "Ag": 26.9}}, "structure": {"cell": {"a": 3.031, "c": 10.663}, "sites": [["Mg", "1a", 0, 0, 0], ["Mg", "2g", 0, 0, 0.3148], ["Pt", "2h", 0.5, 0.5, 0.16], ["Ag", "1d", 0.5, 0.5, 0.5]], "relaxed_in": "r²SCAN", "starting_structure": "a calculated one from the Alexandria database"}, "ground_state": {"method": "r²SCAN", "program": "our DFT code", "energy_above_hull_meV_per_atom": 17, "magnetic_order": "none"}, "run_times": {"this_property": ["Our DFT code, r²SCAN single point with Bader charges (6 atoms, 864 k-points): 20 s on 4 vCPUs (Intel Xeon)."]}}